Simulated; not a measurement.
{"formula": "CdZn4Te4Se", "space_group": "Imm2", "property": "point defect", "of": {"defect": "Li on Zn's site", "site": ["Zn", "4d", 0, 0.4032, 0.0313]}, "method": {"name": "HSE06 supercell at one k-point, with the atoms held where r²SCAN+rVV10 left them after a search in PBEsol, and corrected for its size", "program": "VASP 6.6.1, with our DFT code for the band gap and the permittivities, and pydefect 0.10.1 for the correction"}, "notes": ["Charges from +1 to −1 were calculated, in a supercell of 50 atoms whose images lie 10.5 Å apart. There, at one mean-value k-point, away from Γ, VASP relaxed eleven defect structures with PBEsol, and then, with r²SCAN+rVV10, the best at each charge that the defect held. A relaxation stops, often at its first step in the second functional, once it is predicted to gain under 4 meV more in the first or 8 meV in the second, and that gain is counted. One that runs out of steps may have up to 50 meV left. The size correction (after Kumagai and Oba) uses a static permittivity of 10.3. Of two sites it is on the one that is lowest at a charge of −1, by 0.08 eV in PBEsol. Its other charges were started only there, and on another site its levels may differ.", "Only the nearest neighbours are listed, so longer bonds may be left out.", "A shallow level's depth isn't the hybrid's own, since the model takes its mass and permittivity from the study in r²SCAN.", "The remaining notes are on the crystal's structure and ground state.", "The gap in r²SCAN+rVV10 is typically 20 to 30% too narrow, by our tests.", "With spin–orbit coupling a gap in r²SCAN+rVV10 is usually too narrow, so it needn't be nearer the real one than the gap without."], "caution": "Some of these results are doubtful; see the notes after them.", "values": {"host_band_gap_eV": 2.03, "stable_charges": [0, -1], "transition_levels": [{"charges": "0/-1", "above_valence_band_eV": 0.04, "below_conduction_band_eV": 1.98, "kind": "shallow acceptor"}]}, "structure": {"cell": {"a": 4.304, "b": 21.417, "c": 6.097}, "sites": [["Cd", "2a", 0, 0, 0], ["Zn", "4d", 0, 0.2029, 0.0334], ["Zn", "4d", 0, 0.4032, 0.0313], ["Te", "4d", 0, 0.1029, 0.2845], ["Te", "4d", 0, 0.3027, 0.2844], ["Se", "2b", 0, 0.5, 0.2459]], "relaxed_in": "r²SCAN+rVV10", "starting_structure": "a calculated one, made by putting other elements into a structure from the Materials Project or the Crystallography Open Database and relaxing it with the learned potential PET-OMat"}, "ground_state": {"method": "r²SCAN+rVV10", "program": "our DFT code", "energy_above_hull_meV_per_atom": 13, "magnetic_order": "none"}, "notes_on_the_results": {"notes": ["VASP then ran HSE06 on two of the defect's structures and on the perfect cell, with the atoms held. Those are the states that were stable in r²SCAN or might become so, and the hybrid hasn't tested any other charge. The valence-band top is the perfect cell's highest level, moved by r²SCAN's step from its k-point to the true top, and the gap of 2.0 eV is HSE06's by our DFT code. These values leave out spin–orbit coupling, which narrows the ground state's gap by 0.23 eV.", "As the Fermi level rises through the gap, the defect's charge goes from 0 to −1. (0/−1) is shallow: no deeper state of its hole was found, and a hydrogen-like model with a calculated band mass of 0.35 free-electron masses binds it by roughly 0.045 eV. No positive state was found to be stable in the gap.", "Counting from the valence-band top, the study from r²SCAN+rVV10's energies, in the same gap, has (0/−1) shallow, about 0.045 eV from the valence-band top by a hydrogen-like model.", "At a charge of −1, it has 1 Se at 2.45 Å and 3 Te at 2.67 Å, where Zn had 1 Se at 2.45 Å and 3 Te at 2.64 Å.", "In HSE06 some of the charge is in a band at a charge of 0, so that state is left out.", "These further numbers aren't settled. A state at a charge of 0 isn't counted, since some of the charge is in a band. If it is counted, then by HSE06's own states, at 0 and −1, (0/−1) lies 0.05 eV above the valence-band top. The energy of so spread a hole depends on the cell. At its one k-point, the perfect crystal's highest filled level lies 0.27 eV below the valence-band top, and the hole gains up to 0.09 eV by exchange with itself."], "on_the_method": {"known_error": "Only two deep acceptors' levels were checked, which were 0.06 and 0.13 eV deeper than measured."}}, "run_times": {"this_property": ["Our DFT code, r²SCAN single point, 2 runs (10 atoms): 8 s (36 k-points) and 19 s (200 k-points) on 4 vCPUs (AMD EPYC 9R45).", "Our DFT code, r²SCAN single point with band energies, 2 runs (10 atoms, 36 k-points): 14 s (bands at 4 k-points) and 42 s (bands at 60 k-points) on 4 vCPUs (Intel Xeon).", "Our DFT code, HSE06 single point (10 atoms, 48 k-points): 87 s on 16 vCPUs (AMD EPYC).", "Our DFT code, r²SCAN single point with band energies (10 atoms, 100 k-points, bands at 4 k-points): 13 s on 4 vCPUs (AMD EPYC).", "Our DFT code, r²SCAN DFPT Γ-point phonons, permittivity and Born charges with their ground state (10 atoms, 64 k-points, 432-point k-mesh for the density and further k-points of its own for the field's response): 2.0 min on 16 vCPUs (AMD EPYC).", "pydefect, finite-size charge corrections, 11 runs: 2 to 3 s each on 4 vCPUs, summing to 24 s.", "Its runs, timed or not, include those on the perfect crystal, and the semilocal search for the defect's structures."]}}